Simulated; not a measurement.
{"formula": "Tl2CeNp2S6", "space_group": "C2/m", "property": "magnetic ground state among collinear orders", "method": {"name": "r²SCAN+rVV10", "program": "dft", "known_error": "On compounds of Ce, Yb and the actinides in our tests, it told rightly whether a magnet has a net moment or is an antiferromagnet in 29 of 41, and gave moments to 30 of 43 that have no magnetic order."}, "notes": ["The moments are spins alone, and a site's is that within a sphere whose radius is about 0.4 of its atom's shortest bond.", "A label such as S1 counts that element's sites, in the structure's order.", "The values with spin–orbit coupling rest on a further run, with no atom moved and the spins started along c. All the others leave it out. A small change in Ce's spin doesn't show that the coupling matters little.", "r²SCAN leaves the 4f electron of trivalent Ce at the Fermi level, which can make an insulator a metal. A partly filled 4f shell has several states in r²SCAN, and a calculation can end in one that is up to 0.1 eV per atom above the lowest.", "A partly filled 5f shell has several states in r²SCAN, and a calculation can end in one that is up to 0.1 eV per atom above the lowest, with another gap and another ranking of the magnetic orders.", "The moments on neptunium are the spins alone, without the orbital moment, which opposes the spin and is usually as large or larger. The real moments on neptunium, and their order, may be quite different, or they may vanish.", "r²SCAN puts the filled 5f levels of neptunium too high and the empty ones too low, so the real gap may be much wider than r²SCAN's.", "The ground state's two gaps alone don't show whether spin–orbit coupling has inverted the bands.", "The moment on Ce is the spin alone, without the orbital moment, which opposes the spin and is usually larger."], "caution": "Some of these results are doubtful; see the notes after them.", "values": {"magnetic_order": "ferromagnetic", "kind_of_order_is_decided_in_this_method": false, "net_moment_μB_per_formula_unit": 8.0, "magnetisation_T": 0.29, "site_moments_μB": {"Ce": 0.62, "Np": 3.44, "S1": -0.06, "S2": -0.06}, "with_spin_orbit": {"sizes_of_spin_moments_μB": {"Ce": 0.63, "Np": 3.27}, "net_spin_moment_μB_per_formula_unit": 7.72}, "without_it_on_the_same_k_points": {"sizes_of_spin_moments_μB": {"Ce": 0.62, "Np": 3.44}, "net_spin_moment_μB_per_formula_unit": 8.0}, "list_of_orders": null}, "structure": {"cell": {"a": 7.071, "b": 12.246, "c": 7.745, "beta": 107.69}, "sites": [["Tl", "4g", 0, 0.1676, 0], ["Ce", "2c", 0, 0, 0.5], ["Np", "4h", 0, 0.3342, 0.5], ["S", "4i", 0.265, 0, 0.3005], ["S", "8j", 0.2317, 0.168, 0.6982]], "relaxed_in": "r²SCAN+rVV10", "starting_structure": "a calculated one from the Alexandria database"}, "ground_state": {"method": "r²SCAN+rVV10", "program": "dft", "energy_above_hull_meV_per_atom": 67}, "notes_on_the_results": {"notes": ["One compound that might be among its lowest competing phases, CeNpS₃ (from Alexandria, space group Pnma, with 20 atoms in its primitive cell), went uncalculated, so the energy above the hull may be too low.", "The magnetic order is undecided, since the lowest states are too close to rank with confidence. One of them has opposed spins and no net moment, and the values are for another.", "No state is clearly lower than this one, of those found from 13 collinear starts. With the full k-points, and relaxed only where that promised a gain, the best other state lies 0.1 meV per Ce or Np atom lower. That is so slight that parallel spins are shown by convention.", "The runs that ranked the magnetic orders may have filled the f orbitals differently, so the energies of the first, rougher runs aren't listed.", "A run with spin–orbit coupling can settle in several states, so it was started both afresh and from the saved density of a run without the coupling. The start from the density gives the values with the coupling, since it ended 59 meV per Ce or Np atom below the fresh start, which had no gap, or one under 0.05 eV. These starts can't rule out a still lower state. Each run that read the density was on the DFT code, and its time includes a repeat of the run that saved it."]}}